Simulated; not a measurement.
{"formula": "Sr3AgPtO6", "space_group": "R-3c", "property": "electronic permittivity and Born charges", "method": {"name": "HSE06 perturbation theory, with the ions held, on the structure from r²SCAN", "program": "dft", "known_error": "In our tests of HSE06 on 15 magnetic insulators, beside four in which it gave no value or didn't finish, the electronic permittivity was typically 6% from the measured one, and no crystal's mean error was much over 10%, except in two compounds of Eu, whose values were 20 and 51% too high, but no tested crystal had a moment on a 4d or 5d metal."}, "notes": ["HSE06, or a U, can also open a gap in a crystal that is really a metal, and an insulator's response then doesn't apply to it.", "The remaining notes are on the crystal's structure and ground state.", "Without a U, r²SCAN can turn an insulating oxide or halide with moments into a metal.", "r²SCAN can give a metal moments that are too large, or that the real one lacks, and can choose the wrong order."], "caution": "Some of these results are doubtful; see the notes after them.", "values": {"electronic_permittivity": null, "refractive_index": null, "principal_refractive_indices": null, "birefringence": null, "reflectance_below_the_gap": null, "electronic_polarisability_Å3_per_formula_unit": null, "electronic_permittivity_tensor": null, "born_charges_e": null}, "structure": {"cell": {"a": 9.561, "c": 11.875}, "sites": [["Ag", "6a", 0, 0, 0.25], ["Sr", "18e", 0.3589, 0, 0.25], ["Pt", "6b", 0, 0, 0], ["O", "36f", 0.0213, 0.1794, 0.3998]], "relaxed_in": "r²SCAN", "starting_structure": "a guess, made by putting other elements into another crystal's structure, and relaxing or resizing it with learned potentials"}, "ground_state": {"method": "r²SCAN", "program": "dft", "energy_above_hull_meV_per_atom": 0, "magnetic_order": "antiferromagnetic", "kind_of_order_is_decided_in_this_method": false}, "notes_on_the_results": {"notes": ["No permittivity is given. On the response's finer k-mesh the gap closes in HSE06.", "The crystal has no gap in r²SCAN, and a separate run found one of 0.32 eV in HSE06. That gap is without spin–orbit coupling, which could narrow or close it.", "The remaining notes are on the crystal's structure and ground state.", "The magnetic order is undecided, since the lowest states are too close to rank with confidence.", "The ground state's Fermi level lies about 0.3 eV below a gap of about 2.5 eV, with 4 holes between them for every 44 atoms.", "The moments vanish in a run with spin–orbit coupling, so the magnetic order that is given may exist only without it."]}, "run_times": {"this_property": ["HSE06 single point (44 atoms, 16 k-points, spin-polarised): 2.9 min on 16 vCPUs (AMD EPYC).", "HSE06 DFPT permittivity and Born charges with their ground state, stopped by an error (44 atoms, 16 k-points, spin-polarised): 74 min on 32 vCPUs (AMD EPYC).", "Together these used 40 vCPU-hours."]}}